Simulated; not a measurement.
{"formula": "Cd2Sn2AsP3", "space_group": "C2", "property": "point defect", "of": {"defect": "Sb on Sn's site"}, "method": {"name": "DD-RSH-CAM supercell at one k-point, with the atoms held where r²SCAN+rVV10 left them after a search in PBEsol, and corrected for its size", "program": "VASP 6.6.1, with our DFT code for the band gap and the permittivities, and pydefect 0.10.1 for the correction", "known_error": "Seventeen donors' levels were 0.19 eV from measured ones on average, but the six deeper than 0.1 eV were 0.4 off and the worst 1.7."}, "notes": ["Charges from +1 to −1 were calculated, in a supercell of 48 atoms whose images lie 11.1 Å apart. There, at one mean-value k-point, away from Γ, VASP relaxed eleven defect structures with PBEsol, and then, with r²SCAN+rVV10, the best at each charge that the defect held. A relaxation stops, often at its first step in the second functional, once it is predicted to gain under 4 meV more in the first or 8 meV in the second, and that gain is counted. One that runs out of steps may have up to 50 meV left. The size correction (after Kumagai and Oba) uses a static permittivity of 13.9 to 14.3 by axis.", "Only the nearest neighbours are listed, so longer bonds may be left out.", "A shallow level's depth isn't the hybrid's own, since the model takes its mass and permittivity from the study in r²SCAN."], "caution": "The crystal's structure or ground state is in some doubt; see the notes after the results.", "values": {"host_band_gap_eV": 1.0, "stable_charges": [1, 0], "transition_levels": [{"charges": "+1/0", "above_valence_band_eV": 1.0, "below_conduction_band_eV": 0.0, "kind": "shallow donor"}]}, "structure": {"cell": {"a": 13.079, "b": 5.939, "c": 5.977, "beta": 116.97}, "sites": [["Cd", "4c", 0.1297, 0, 0.8697], ["Sn", "4c", 0.1256, 0.511, 0.3785], ["As", "2a", 0, 0.2561, 0], ["P", "2b", 0, 0.751, 0.5], ["P", "4c", 0.2505, 0.2596, 0.7409]], "relaxed_in": "r²SCAN+rVV10", "starting_structure": "a calculated one from the Open Quantum Materials Database"}, "ground_state": {"method": "r²SCAN+rVV10", "program": "our DFT code", "energy_above_hull_meV_per_atom": 2, "magnetic_order": "none"}, "notes_on_the_results": {"notes": ["VASP then ran DD-RSH-CAM on two of the defect's structures and on the perfect cell, with the atoms held. Those are the states that were stable in r²SCAN or might become so, and the hybrid hasn't tested any other charge. The valence-band top is the perfect cell's highest level, moved by r²SCAN's step from its k-point to the true top, and the gap of 1.0 eV is DD-RSH-CAM's by our DFT code. These values leave out spin–orbit coupling, which narrows the ground state's gap by 0.02 eV. DD-RSH-CAM's share of exact exchange falls from 100% at short range to 9% at long range, which is the inverse of the crystal's electronic permittivity, and is half way between at 0.4 Å.", "As the Fermi level rises through the gap, the defect's charge goes from +1 to 0. (+1/0) is shallow: no deeper state of its electron was found, and a hydrogen-like model with a calculated band mass of 0.082 free-electron masses binds it by under 0.01 eV. No negative state was found to be stable in the gap.", "Counting from the valence-band top, the study from r²SCAN+rVV10's energies, in HSE06's gap of 1.0 eV, has (+1/0) shallow, under 0.01 eV from the conduction-band bottom by a hydrogen-like model.", "At a charge of +1, it has 3 P at 2.51 Å and 1 As at 2.61 Å, where Sn had 3 P at 2.52 Å and 1 As at 2.60 Å.", "The remaining notes are on the crystal's structure and ground state.", "At its size, the gap in r²SCAN+rVV10 is typically 20 to 40% too narrow, by our tests, and can be under half the real one."]}, "run_times": {"this_property": ["Our DFT code, r²SCAN DFPT permittivity and Born charges with their ground state (8 atoms, 200 k-points, further k-points of its own for the field's response): 2.1 min on 16 vCPUs (AMD EPYC).", "Our DFT code, RPA@r²SCAN dielectric matrix at one q-point with its ground state (8 atoms, 4 k-points, 863 empty bands, 150 eV screening cutoff): 13 s on 16 vCPUs (AMD EPYC).", "Our DFT code, DD-RSH-CAM single point (8 atoms, 75 k-points): 55 s on 16 vCPUs (AMD EPYC).", "Our DFT code, r²SCAN single point, 2 runs (8 atoms): 12 s (48 k-points) and 27 s (200 k-points) on 4 vCPUs.", "Our DFT code, r²SCAN single point with band energies, 2 runs (8 atoms, 128 k-points): 17 s (bands at 5 k-points) and 34 s (bands at 194 k-points) on 4 vCPUs (Intel Xeon 6975P-C).", "Our DFT code, HSE06 single point (8 atoms, 75 k-points): 68 s on 16 vCPUs (AMD EPYC).", "Our DFT code, r²SCAN single point with band energies (8 atoms, 5×5×5 k-mesh, bands at 4 k-points): 10 s on 4 vCPUs (Intel Xeon 6975P-C).", "Our DFT code, r²SCAN DFPT Γ-point phonons, permittivity and Born charges with their ground state (8 atoms, 200 k-points, further k-points of its own for the field's response): 20 min on 4 vCPUs (Intel Xeon Platinum 8259CL).", "pydefect, finite-size charge corrections, 16 runs: 2 to 5 s each on 4 vCPUs, summing to 63 s.", "Its runs, timed or not, include those on the perfect crystal, and the semilocal search for the defect's structures."]}}